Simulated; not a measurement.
{"formula": "Ba2RuIrSi2", "space_group": "P-4m2", "property": "magnetic moments under pressure", "method": {"name": "r²SCAN+rVV10, from cells of slightly less and more volume with the shape and atoms relaxed, at 0 K", "program": "dft", "known_error": "In our tests of r²SCAN on three strongly magnetic metals, the net moment's fall with pressure was within 12% of the measured one in two of them, but three times too small in YFe₂, and in 29 crystals whose d ln m/d ln V was 1 or more, another meta-GGA found no magnetic order in half, and typically differed by a factor of two in the rest."}, "notes": ["Its molecules, chains or layers are only weakly bound to one another, so the modulus, and any slope per GPa, is rough.", "The values leave out spin–orbit coupling.", "The remaining notes are on the crystal's structure and ground state.", "r²SCAN+rVV10 can give a metal moments that are too large, or that the real one lacks, and can choose the wrong order."], "caution": "Some of these results are doubtful; see the notes after them.", "values": {"log_moment_slope_with_log_volume": null, "hydrostatic_bulk_modulus_GPa": 22.6}, "structure": {"cell": {"a": 4.198, "c": 9.465}, "sites": [["Ba", "2g", 0, 0.5, 0.2906], ["Ru", "1a", 0, 0, 0], ["Ir", "1b", 0.5, 0.5, 0], ["Si", "2g", 0, 0.5, 0.8828]], "relaxed_in": "r²SCAN+rVV10", "starting_structure": "a calculated one from the Open Quantum Materials Database"}, "ground_state": {"method": "r²SCAN+rVV10", "program": "dft", "energy_above_hull_meV_per_atom": 0, "magnetic_order": "ferromagnetic", "kind_of_order_is_decided_in_this_method": false}, "notes_on_the_results": {"notes": ["With 2% less and more volume (steps of 0.02 in ln V), and the shape and atoms relaxed, in the same magnetic order, the pressure changes by +0.48 and −0.43 GPa, which is a bulk modulus of 22.6 GPa. Each 1% of volume changes a by 0.07% and c by 0.85%.", "The integral of the spin density's size, which is 0.14 μB per atom, changes by +0.96% when squeezed and by −2.04% when stretched. Those make no single slope, as where the spin state changes. The squeezed side alone gives a d ln m/d ln V of −0.48 and the stretched side −1.02, and neither counts as a result."]}, "run_times": {"this_property": ["r²SCAN+rVV10 relaxation in a fixed cell, 5 runs (6 atoms, 576 k-points, spin-polarised): from 15 s (1 step) to 34 s (4 steps) on 16 vCPUs (AMD EPYC), summing to 2.0 min."]}}